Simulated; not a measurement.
{"material": "amorphous SiO₂/largely crystalline HfO₂ with an oxide layer of 50% Al and 50% Ca", "family": "dipole layers between amorphous silica and largely crystalline hafnia", "design": {"dopant": "Ca", "codopant": "Al", "share": 50}, "added_cations_1e14_per_cm2": {"Al": 3.63, "Ca": 3.63}, "method": "Learned potentials made this structure. NEP89 quenched the two films, and PET-MAD relaxed them, and then, with every mass set to 25 u, melted the middle of the stack at 5000 K, held it at 3200 K for 4.5 ps, cooled it to 1400 K in 9 ps and then to 100 K, and relaxed it. r²SCAN at 500 eV (PAW, Γ point, dipole correction) then relaxed it for up to 12 steps, towards 0.12 eV/Å. Atoms tagged 0 stayed where the potentials put them, and those tagged 2 moved as one body. The undoped stacks' and crystalline oxides' values were calculated beforehand in the DFT code, with the same PAW files. A threshold shift is the vacuum step of a blank, which is the same stack with a layer of HfO₂, less this stack's.", "check_against_measurements": "This method missed its check: for six elements, differences between mean shifts were 0.32 V off, where 0.25 was allowed and predicting no change gives 0.44. That supports a large change's direction, and not its size. The other quantities are unchecked. Measured with Al alone, in other stacks: +40 mV for each 10¹⁴/cm² (Suarez-Segovia et al., IEEE Electron Device Letters), and +0.12 V for 0.56 nm of its oxide (Zheng et al., IEEE Transactions on Electron Devices, 2022). No measured shift was compared for Ca.", "limits": "There is no silicon channel, gate metal or fixed charge, and the layer was put at the interface by hand. The potentials have no explicit long-range electrostatics. PET-MAD's energies favour large dipoles more than r²SCAN's do, so it probably exaggerates differences between layers. The slab's free faces can set its gap. The melt's height is fixed by an assumed volume for each oxide, which the added thickness mostly repeats.", "note": "This is one small glass. Its step scatters from glass to glass by 0.6 to 1.2 V, depending on the layer, so only the mean of many is a prediction. A state's shares are as the DFT code divides it among the atoms, and another division would give other shares.", "zero_of_the_shifts": "The blank only adds HfO₂ to HfO₂, which should shift nothing, yet its vacuum step lies 0.26 ± 0.05 V from that of the stack with no layer, for an unknown cause. So the zero of these shifts is unsure by about that much, and those from the blank were mostly more negative than the measured ones.", "threshold_shift_of_all_cells_V": {"mean": -0.407, "standard_error": 0.08, "cells": 128, "mean_from_the_stack_with_no_layer": -0.143}, "r2SCAN": {"vacuum_step_hafnia_less_silica_eV": -0.655, "slab_gap_eV": 4.544, "highest_filled_state_shares": {"O": 0.96, "Si": 0.0, "Hf": 0.04, "Al": 0.0, "Ca": 0.0}, "lowest_empty_state_shares": {"O": 0.38, "Si": 0.0, "Hf": 0.6, "Al": 0.01, "Ca": 0.0}, "threshold_shift_V": -0.741, "largest_force_left_eV_per_angstrom": 0.089, "dopants": {"Al": {"effective_coordination_number": 4.34, "oxygen_bond_angstrom": 1.813, "share_of_its_oxygens_on_Si": 0.41, "share_of_its_oxygens_on_Hf": 0.59}, "Ca": {"effective_coordination_number": 4.81, "oxygen_bond_angstrom": 2.353, "share_of_its_oxygens_on_Si": 0.71, "share_of_its_oxygens_on_Hf": 0.41}}, "Si_O_Si_bridges": 40, "oxygens_on_one_Si": 16, "O_O_bonds": 0}, "structure_from_the_learned_potentials": {"cell_angstrom": [10.5, 10.5, 28.0], "elements": "O O Si O Si O O O O O Si Si O O O O O O O Si O O Si O O O O O Si O O O O Si O Si O Si O O Si O O O Si O O O Si O Si Si Si Si Si O O O O O O O O O Si Si Si Si O Si O Si O O O Hf O O O O O O O Hf Hf O O O O O Hf Hf O O O O O O Hf Hf O O Hf O Hf O O Hf Hf O Hf Hf O O Hf O Hf O O Hf O O O O O O Hf O Hf O O Hf O O O Hf O Hf Hf O O Hf Hf O Al O Ca O O Ca O O Ca Al O O O Ca O Al O Al", "tags": "111011001000011111000100110010101011101010011011010000000011000001111111212212121112222111212211112111111221122112221222212122221122111211222112111111111111111111", "positions_angstrom": [[6.582, 4.666, 12.348], [10.388, 4.274, 9.397], [1.916, 0.632, 9.246], [2.556, 7.418, 8.476], [7.486, 4.981, 11.071], [0.732, 2.925, 16.643], [2.048, 0.667, 7.649], [3.734, 3.728, 5.716], [1.561, 9.557, 9.631], [0.396, 8.59, 7.432], [4.088, 7.032, 8.126], [5.14, 9.681, 6.597], [4.251, 5.845, 7.039], [10.194, 0.25, 11.95], [3.988, 9.461, 11.698], [5.58, 7.385, 11.866], [0.609, 7.22, 9.92], [9.018, 4.797, 11.561], [7.866, 5.01, 7.327], [4.957, 4.532, 6.4], [5.914, 10.472, 7.799], [8.185, 0.024, 9.077], [1.022, 4.642, 8.29], [4.654, 8.32, 7.336], [6.36, 8.292, 15.784], [6.328, 8.87, 9.907], [7.579, 8.41, 7.628], [7.849, 2.363, 8.066], [4.027, 0.778, 13.914], [9.134, 9.117, 5.555], [4.809, 1.406, 12.629], [1.551, 3.405, 7.378], [7.092, 4.109, 9.747], [1.189, 8.236, 8.78], [5.671, 0.119, 16.913], [10.427, 4.277, 11.048], [2.964, 7.035, 11.287], [7.139, 3.821, 8.146], [1.105, 5.291, 11.604], [9.204, 5.132, 5.184], [0.262, 7.715, 14.672], [6.347, 9.361, 5.522], [3.873, 10.435, 5.924], [2.226, 5.16, 9.298], [4.073, 7.922, 12.21], [7.524, 7.031, 5.44], [3.924, 7.342, 13.681], [8.627, 2.006, 10.679], [2.306, 0.413, 6.066], [0.574, 1.416, 9.665], [7.704, 5.474, 5.778], [7.001, 9.549, 8.622], [0.225, 5.644, 5.571], [2.143, 3.384, 5.836], [7.676, 8.526, 6.002], [5.615, 3.677, 7.617], [6.231, 4.824, 5.372], [2.024, 1.841, 5.332], [5.002, 6.676, 9.397], [6.164, 1.248, 10.246], [0.423, 7.21, 5.115], [0.58, 5.734, 7.165], [1.295, 9.807, 5.4], [1.266, 4.502, 5.007], [0.193, 8.676, 5.84], [1.819, 6.238, 10.476], [6.128, 7.342, 10.355], [7.608, 1.494, 9.512], [7.472, 6.504, 10.454], [6.121, 9.887, 15.532], [0.267, 2.869, 11.727], [10.166, 1.507, 11.036], [9.064, 6.888, 21.158], [0.055, 6.052, 14.677], [7.314, 9.641, 22.932], [5.567, 8.352, 22.552], [3.191, 3.024, 17.817], [2.069, 4.368, 20.969], [6.037, 3.283, 15.088], [3.818, 1.958, 22.991], [8.667, 3.456, 14.72], [3.249, 8.384, 17.981], [3.982, 5.345, 15.719], [9.071, 3.11, 22.557], [0.316, 0.524, 21.458], [5.572, 4.36, 20.972], [0.32, 1.958, 22.986], [2.448, 0.433, 13.693], [10.252, 0.943, 15.154], [8.536, 2.716, 17.706], [9.065, 8.353, 22.551], [0.159, 6.833, 17.582], [3.812, 9.642, 22.926], [7.316, 7.201, 22.979], [5.573, 6.46, 17.905], [1.605, 0.506, 17.121], [3.772, 0.234, 19.343], [7.408, 0.383, 19.382], [7.316, 5.769, 21.452], [10.259, 1.47, 17.685], [5.816, 3.76, 17.678], [3.819, 5.38, 19.234], [5.693, 10.097, 18.802], [0.291, 2.944, 19.146], [2.025, 9.799, 18.704], [3.813, 7.203, 22.978], [3.816, 4.398, 22.924], [1.955, 4.099, 18.837], [8.878, 9.238, 18.833], [0.312, 9.644, 22.923], [3.815, 5.772, 21.452], [10.385, 4.182, 15.276], [9.093, 10.301, 17.165], [7.32, 1.956, 22.993], [3.817, 0.524, 21.464], [0.318, 4.399, 22.92], [3.666, 6.568, 17.413], [5.57, 9.611, 20.974], [2.067, 6.891, 21.154], [5.571, 3.107, 22.559], [2.069, 1.639, 21.17], [6.887, 8.536, 18.549], [5.566, 6.885, 21.162], [0.168, 0.314, 19.324], [2.064, 9.614, 20.968], [9.069, 4.364, 20.969], [2.069, 3.11, 22.554], [5.569, 1.635, 21.177], [1.601, 1.591, 15.22], [7.401, 5.241, 19.333], [9.067, 1.639, 21.173], [7.318, 0.522, 21.465], [1.877, 5.575, 17.442], [1.506, 3.466, 14.33], [3.761, 1.854, 15.156], [2.065, 8.355, 22.548], [0.228, 5.569, 19.344], [7.466, 3.927, 16.303], [0.315, 5.774, 21.447], [7.321, 4.397, 22.927], [9.06, 9.614, 20.972], [9.173, 4.218, 18.932], [4.379, 3.452, 16.275], [0.317, 7.203, 22.974], [5.659, 4.968, 18.996], [1.201, 7.875, 13.399], [2.261, 5.815, 13.705], [3.233, 1.005, 10.066], [8.784, 7.533, 17.58], [5.941, 6.306, 14.155], [4.894, 10.045, 14.475], [7.2, 5.827, 16.003], [7.005, 2.534, 13.197], [7.026, 7.268, 17.133], [9.552, 5.011, 17.058], [0.387, 8.378, 18.834], [9.437, 8.615, 14.695], [1.474, 9.583, 12.112], [1.041, 7.872, 16.113], [9.05, 10.179, 15.334], [7.416, 0.14, 14.879], [4.658, 0.618, 11.016]]}, "structure_after_r2SCAN": {"cell_angstrom": [10.5, 10.5, 28.0], "elements": "O O Si O Si O O O O O Si Si O O O O O O O Si O O Si O O O O O Si O O O O Si O Si O Si O O Si O O O Si O O O Si O Si Si Si Si Si O O O O O O O O O Si Si Si Si O Si O Si O O O Hf O O O O O O O Hf Hf O O O O O Hf Hf O O O O O O Hf Hf O O Hf O Hf O O Hf Hf O Hf Hf O O Hf O Hf O O Hf O O O O O O Hf O Hf O O Hf O O O Hf O Hf Hf O O Hf Hf O Al O Ca O O Ca O O Ca Al O O O Ca O Al O Al", "tags": "111011001000011111000100110010101011101010011011010000000011000001111111212212121112222111212211112111111221122112221222212122221122111211222112111111111111111111", "positions_angstrom": [[6.504, 4.683, 12.307], [10.366, 4.281, 9.377], [1.862, 0.645, 9.236], [2.556, 7.418, 8.476], [7.453, 4.994, 11.069], [0.419, 2.967, 16.573], [2.048, 0.667, 7.649], [3.734, 3.728, 5.716], [1.549, 9.561, 9.622], [0.396, 8.59, 7.432], [4.088, 7.032, 8.126], [5.14, 9.681, 6.597], [4.251, 5.845, 7.039], [10.1, 0.244, 11.915], [3.912, 9.499, 11.636], [5.501, 7.424, 11.859], [0.568, 7.218, 9.886], [8.982, 4.783, 11.558], [7.866, 5.01, 7.327], [4.957, 4.532, 6.4], [5.914, 10.472, 7.799], [8.159, 0.037, 9.099], [1.022, 4.642, 8.29], [4.654, 8.32, 7.336], [6.115, 8.335, 15.673], [6.313, 8.868, 9.895], [7.579, 8.41, 7.628], [7.849, 2.363, 8.066], [3.77, 0.826, 13.846], [9.134, 9.117, 5.555], [4.611, 1.464, 12.599], [1.551, 3.405, 7.378], [7.08, 4.131, 9.735], [1.189, 8.236, 8.78], [5.407, 0.154, 16.798], [10.391, 4.269, 11.029], [2.9, 7.087, 11.229], [7.139, 3.821, 8.146], [1.057, 5.297, 11.584], [9.204, 5.132, 5.184], [0.026, 7.756, 14.594], [6.347, 9.361, 5.522], [3.873, 10.435, 5.924], [2.213, 5.164, 9.298], [3.986, 7.967, 12.166], [7.524, 7.031, 5.44], [3.777, 7.382, 13.624], [8.573, 2.034, 10.672], [2.306, 0.413, 6.066], [0.49, 1.389, 9.622], [7.704, 5.474, 5.778], [7.001, 9.549, 8.622], [0.225, 5.644, 5.571], [2.143, 3.384, 5.836], [7.676, 8.526, 6.002], [5.615, 3.677, 7.617], [6.231, 4.824, 5.372], [2.024, 1.841, 5.332], [4.994, 6.671, 9.398], [6.108, 1.267, 10.252], [0.423, 7.21, 5.115], [0.58, 5.734, 7.165], [1.295, 9.807, 5.4], [1.266, 4.502, 5.007], [0.193, 8.676, 5.84], [1.772, 6.243, 10.463], [6.101, 7.355, 10.367], [7.56, 1.503, 9.517], [7.45, 6.528, 10.485], [5.852, 9.919, 15.421], [0.25, 2.854, 11.674], [10.1, 1.505, 11.006], [8.693, 6.905, 21.04], [-0.238, 6.108, 14.604], [6.944, 9.657, 22.814], [5.196, 8.368, 22.434], [2.865, 3.075, 17.682], [1.698, 4.385, 20.85], [5.738, 3.362, 14.967], [3.448, 1.975, 22.872], [8.396, 3.49, 14.651], [2.941, 8.434, 17.888], [3.639, 5.393, 15.622], [8.7, 3.126, 22.438], [-0.055, 0.541, 21.34], [5.202, 4.376, 20.853], [-0.051, 1.975, 22.867], [2.197, 0.501, 13.587], [9.96, 1.008, 15.069], [8.188, 2.73, 17.613], [8.694, 8.369, 22.432], [-0.195, 6.865, 17.494], [3.441, 9.659, 22.808], [6.945, 7.217, 22.86], [5.21, 6.492, 17.793], [1.28, 0.542, 17.027], [3.413, 0.267, 19.227], [7.044, 0.402, 19.262], [6.945, 5.786, 21.334], [9.914, 1.5, 17.574], [5.491, 3.793, 17.566], [3.455, 5.403, 19.114], [5.332, 10.116, 18.684], [-0.066, 2.964, 19.045], [1.682, 9.824, 18.598], [3.443, 7.219, 22.86], [3.446, 4.414, 22.806], [1.6, 4.108, 18.705], [8.525, 9.276, 18.722], [-0.059, 9.66, 22.804], [3.444, 5.788, 21.334], [10.104, 4.237, 15.207], [8.757, 10.326, 17.037], [6.95, 1.973, 22.875], [3.446, 0.541, 21.346], [-0.053, 4.416, 22.801], [3.304, 6.61, 17.32], [5.199, 9.627, 20.855], [1.696, 6.907, 21.036], [5.2, 3.123, 22.44], [1.698, 1.655, 21.052], [6.532, 8.555, 18.455], [5.195, 6.901, 21.044], [-0.209, 0.334, 19.201], [1.693, 9.631, 20.85], [8.698, 4.38, 20.85], [1.698, 3.127, 22.436], [5.199, 1.652, 21.059], [1.319, 1.634, 15.15], [7.043, 5.273, 19.211], [8.696, 1.656, 21.054], [6.947, 0.538, 21.347], [1.52, 5.603, 17.329], [1.26, 3.524, 14.303], [3.491, 1.875, 15.095], [1.694, 8.371, 22.429], [-0.136, 5.594, 19.227], [7.16, 3.964, 16.216], [-0.055, 5.79, 21.328], [6.95, 4.413, 22.808], [8.69, 9.63, 20.854], [8.824, 4.23, 18.838], [4.074, 3.508, 16.161], [-0.054, 7.22, 22.856], [5.303, 5.0, 18.877], [1.02, 7.875, 13.359], [2.085, 5.856, 13.743], [3.162, 1.074, 10.046], [8.441, 7.568, 17.479], [5.769, 6.312, 14.065], [4.6, 10.062, 14.392], [6.885, 5.859, 15.946], [6.799, 2.528, 13.166], [6.682, 7.302, 17.056], [9.207, 5.026, 16.959], [0.043, 8.404, 18.73], [9.225, 8.688, 14.57], [1.353, 9.549, 12.062], [0.776, 7.901, 16.049], [8.769, 10.228, 15.218], [7.133, 0.176, 14.731], [4.567, 0.661, 10.997]]}, "run_times": ["melt and quench of 2 cells with the learned potential PET-MAD, 64 runs (162 atoms): 1,917 to 4,628 s each on 4 vCPUs (AMD EPYC, Intel Xeon).", "r²SCAN relaxation, 128 runs (162 atoms): 103 to 1,247 s each on 16 vCPUs (AMD EPYC, Intel Xeon).", "HSE06 single point, 4 runs (162 atoms): 404 to 486 s each on 16 vCPUs (AMD EPYC)."]}